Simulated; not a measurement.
{"material": "amorphous Zr₀.₆Al₀.₄O₁.₈ on monolayer WS₂", "family": "amorphous insulators on monolayer channels", "design": {"channel": "WS2", "host": "Zr", "guest": "Al", "share": 0.4, "nitrogen": 0}, "what": "one periodic stack of amorphous Zr₀.₆Al₀.₄O₁.₈ and monolayer WS₂, with two interfaces", "formula": "Al16W12Zr24H8O76S24", "method": "A stack is periodic, with one perfect trigonal prismatic sheet of 12 formula units between the two faces of a film of the insulator. The film was melted and quenched alone by the learned potential PET-MAD, with every mass set to 25 u, and four hydrogens on each face, which extra anions balance (two H₂O in an oxide). Restraints kept it within 21 Å, the anions apart, and each hydrogen on an anion near its face. That potential, with D3's dispersion, laid the sheet on the film and set the stack's height. Then r²SCAN+rVV10 relaxed its atoms for up to about eight steps at Γ, and r²SCAN at one other k-point lined up the sheet and the film's middle by the potentials at their atoms. The insulator's edges are medians over 6 cells of the glass alone, which PET-MAD quenched and r²SCAN relaxed. They are from PBE0 with 1/ε∞ of exact exchange, in one snapshot of PET-MAD's zero-point and 300 K vibrations. The sheet is cut from the 2H crystal, as r²SCAN+rVV10 relaxes that. Its edges are the free sheet's in HSE06, each moved as spin–orbit coupling moves r²SCAN's. The code is our DFT code, but for the crystal, the spin–orbit shifts and the glass's ε∞, which are VASP's.", "check_against_measurements": {"summary": "This method failed its check, against 20 barriers for holes by photoemission on MoS₂ and WS₂ of one or more layers. A change of insulator was 1.31 eV off (root mean square), where 0.5 was allowed and predicting no change gives 1.28. The values were 1.0 eV off, and the worst, one each of TiO₂ and ZnO, 2.5 eV. Three changes of channel on silica were 0.95 eV off, against 0.57. Six conduction edges by internal photoemission were from 0.4 eV too low to 1.4 eV too high. These figures are from before hydrogen was tethered to the anions in the melt. The channel's gap, which the barrier for electrons subtracts, is unchecked, as are the density, the permittivity and the bonds.", "properties": {}}, "caveats": ["The barriers rest on the dipoles of the film's faces, which the potential and the assumed amount of hydrogen set, and the standard errors leave that out. The potential feels no long-range field, and nothing keeps a film unpolarised. So a stack's barriers are for the film's middle, between faces whose own can differ by 2 eV. An insulator that is grown on a sheet may meet it quite differently, and its screening of the sheet's gap isn't included.", "A stack has a gap if r²SCAN gives it over 0.3 eV at its one k-point. The others are averaged in, and the mean is unsound if they are the majority.", "By our own rule, a cell is partly crystallised if its cations' strongest Bragg peak is over half a perfect crystal's. Glassy ones have 0.15 to 0.4 of it, and some lie between.", "The hybrid's gaps of these glasses can miss those of real films by about 2 eV either way. Silica's is 9.9 eV against a measured 8.9 (Afanas'ev and Stesmans, 2000).", "The quick quench leaves defects in some films, such as molecules of water, or silicon with under four anions."], "against_photoemission": "This very pair wasn't compared. In the check's ZrO₂ on monolayer WS₂, the barrier for holes is 0.57 eV below one group's measured value. This design may miss by another amount.", "this_stack": {"electron_barrier_ev": 1.525, "hole_barrier_ev": 2.465, "r2scan_gap_at_one_k_point_ev": 2.386}, "mean_of_all_stacks": {"electron_barrier_ev": 1.717, "hole_barrier_ev": 2.273, "percent_with_a_gap": 100.0}, "partly_crystallised": false, "strongest_bragg_peak_of_the_cations": 0.318, "closest_pair_across_without_hydrogen": {"atoms": "S–O", "angstrom": 2.9}, "hydrogens_on_no_anion": 0, "quench_ps": 14.7, "structure_from_learned_potential": {"lattice_angstrom": [[10.97, 0.0, 0.0], [-5.485, 9.5, 0.0], [0.0, 0.0, 24.756]], "sites_fractional": [["W", 0.1525, 0.6499, 0.0667], ["S", 0.8198, 0.3165, 0.0029], ["S", 0.8178, 0.3189, 0.1278], ["W", 0.3178, 0.9811, 0.0663], ["S", 0.987, 0.6515, 0.0032], ["S", 0.984, 0.649, 0.1291], ["W", 0.1529, 0.1503, 0.0671], ["S", 0.8191, 0.8176, 0.0041], ["S", 0.8195, 0.8163, 0.1305], ["W", 0.3182, 0.4822, 0.0678], ["S", 0.9855, 0.1496, 0.0042], ["S", 0.9865, 0.1517, 0.1305], ["W", 0.4852, 0.8175, 0.0682], ["S", 0.1534, 0.4834, 0.004], ["S", 0.1514, 0.4834, 0.1303], ["W", 0.4845, 0.3156, 0.0659], ["S", 0.1519, 0.9834, 0.0035], ["S", 0.1527, 0.9834, 0.1297], ["W", 0.6535, 0.6509, 0.0671], ["S", 0.3183, 0.3174, 0.0037], ["S", 0.3207, 0.3164, 0.1302], ["W", 0.8193, 0.9837, 0.0679], ["S", 0.4857, 0.6507, 0.0062], ["S", 0.4862, 0.6494, 0.1308], ["W", 0.6523, 0.1493, 0.0659], ["S", 0.3196, 0.8152, 0.0037], ["S", 0.3169, 0.8161, 0.1305], ["W", 0.8184, 0.4842, 0.0651], ["S", 0.4852, 0.1488, 0.003], ["S", 0.4848, 0.1477, 0.1285], ["W", 0.9857, 0.8172, 0.0668], ["S", 0.6511, 0.4842, 0.0027], ["S", 0.651, 0.482, 0.1276], ["W", 0.9861, 0.3169, 0.0666], ["S", 0.6523, 0.9818, 0.0045], ["S", 0.6525, 0.9859, 0.1312], ["O", 0.7615, 0.7176, 0.6791], ["O", 0.404, 0.2877, 0.4952], ["O", 0.4265, 0.0493, 0.4056], ["O", 0.6155, 0.6051, 0.3258], ["O", 0.4163, 0.9933, 0.2755], ["Al", 0.422, 0.3441, 0.4286], ["Zr", 0.9679, 0.9342, 0.4364], ["O", 0.3063, 0.0021, 0.5634], ["O", 0.5558, 0.7277, 0.5048], ["O", 0.8327, 0.4712, 0.4047], ["O", 0.0074, 0.4444, 0.6696], ["O", 0.5628, 0.3403, 0.4002], ["O", 0.2327, 0.1379, 0.3004], ["Al", 0.4302, 0.8238, 0.7238], ["O", 0.8252, 0.733, 0.4426], ["Zr", 0.7067, 0.5656, 0.396], ["O", 0.7441, 0.2103, 0.7083], ["Al", 0.778, 0.6937, 0.2862], ["Zr", 0.1144, 0.3313, 0.4553], ["Al", 0.5602, 0.148, 0.6979], ["O", 0.9966, 0.4087, 0.491], ["O", 0.9688, 0.1779, 0.2931], ["O", 0.4819, 0.7392, 0.2689], ["O", 0.5683, 0.3091, 0.2272], ["O", 0.4249, 0.5875, 0.8868], ["Zr", 0.9439, 0.4346, 0.5805], ["O", 0.5959, 0.8881, 0.6818], ["O", 0.9589, 0.7785, 0.5887], ["Zr", 0.6019, 0.1634, 0.2524], ["O", 0.7452, 0.8775, 0.5981], ["O", 0.0806, 0.0671, 0.5929], ["Al", 0.9402, 0.5201, 0.4631], ["O", 0.1382, 0.4469, 0.5827], ["Al", 0.8154, 0.6118, 0.5702], ["O", 0.7203, 0.7668, 0.8151], ["O", 0.307, 0.472, 0.7746], ["Al", 0.1589, 0.8278, 0.5972], ["O", 0.9259, 0.0781, 0.6668], ["Al", 0.5921, 0.1969, 0.3906], ["O", 0.9835, 0.8668, 0.7359], ["O", 0.7856, 0.4734, 0.6182], ["Al", 0.9818, 0.6024, 0.3611], ["O", 0.313, 0.4296, 0.2836], ["O", 0.8201, 0.265, 0.2433], ["O", 0.3293, 0.8114, 0.6044], ["O", 0.0393, 0.3164, 0.3828], ["O", 0.2788, 0.1635, 0.7458], ["O", 0.5741, 0.5279, 0.7701], ["O", 0.2809, 0.3148, 0.5726], ["Zr", 0.12, 0.6866, 0.8145], ["O", 0.6774, 0.0176, 0.302], ["O", 0.0721, 0.6627, 0.4245], ["Zr", 0.8108, 0.6793, 0.7628], ["O", 0.1682, 0.6056, 0.8755], ["Zr", 0.1759, 0.2723, 0.3235], ["O", 0.7397, 0.1732, 0.4065], ["Zr", 0.4382, 0.6881, 0.4383], ["O", 0.6471, 0.5898, 0.5681], ["Al", 0.6681, 0.4578, 0.6713], ["O", 0.2013, 0.8896, 0.8129], ["O", 0.5676, 0.1082, 0.6303], ["O", 0.3212, 0.7666, 0.4777], ["Zr", 0.0931, 0.2528, 0.6177], ["Zr", 0.4898, 0.6336, 0.8119], ["Zr", 0.198, 0.5137, 0.7149], ["O", 0.0746, 0.8429, 0.2499], ["O", 0.6609, 0.2512, 0.3236], ["O", 0.4183, 0.6082, 0.5882], ["Zr", 0.3945, 0.3673, 0.7267], ["Al", 0.6836, 0.8883, 0.5313], ["Zr", 0.2727, 0.6446, 0.5518], ["O", 0.2168, 0.3481, 0.6823], ["O", 0.5234, 0.4917, 0.6634], ["O", 0.5207, 0.5314, 0.4407], ["Al", 0.8718, 0.3889, 0.7185], ["O", 0.8731, 0.6676, 0.3386], ["Zr", 0.5754, 0.6985, 0.6446], ["Zr", 0.4668, 0.8571, 0.3226], ["O", 0.8896, 0.2289, 0.5911], ["Zr", 0.9486, 0.9004, 0.6527], ["Zr", 0.8738, 0.2881, 0.3306], ["O", 0.3818, 0.6365, 0.3619], ["O", 0.5672, 0.8776, 0.4007], ["O", 0.7988, 0.9737, 0.4775], ["O", 0.094, 0.6519, 0.5688], ["O", 0.0811, 0.1448, 0.4802], ["O", 0.6024, 0.9803, 0.5564], ["O", 0.2925, 0.507, 0.4867], ["O", 0.7565, 0.5818, 0.2331], ["Zr", 0.4599, 0.4922, 0.5331], ["O", 0.8376, 0.8671, 0.2712], ["O", 0.9904, 0.4868, 0.3167], ["Zr", 0.2262, 0.1233, 0.5331], ["O", 0.421, 0.9871, 0.7238], ["Al", 0.4548, 0.9838, 0.5837], ["O", 0.4765, 0.7926, 0.7882], ["O", 0.5375, 0.2932, 0.7006], ["Zr", 0.2158, 0.9642, 0.7393], ["O", 0.0053, 0.4392, 0.773], ["O", 0.2191, 0.7081, 0.7404], ["Al", 0.4491, 0.589, 0.3052], ["Zr", 0.2426, 0.8765, 0.4287], ["Al", 0.7379, 0.0133, 0.4176], ["O", 0.3907, 0.6551, 0.6896], ["O", 0.1345, 0.9389, 0.481], ["O", 0.8629, 0.9938, 0.3767], ["O", 0.1065, 0.9292, 0.3793], ["O", 0.9228, 0.6433, 0.8151], ["O", 0.7994, 0.5017, 0.7232], ["Zr", 0.2146, 0.9521, 0.3052], ["Al", 0.8314, 0.9989, 0.3048], ["O", 0.8487, 0.5203, 0.5198], ["O", 0.1502, 0.9046, 0.6593], ["Zr", 0.737, 0.0566, 0.6356], ["O", 0.2649, 0.3085, 0.3997], ["O", 0.2574, 0.8117, 0.349], ["H", 0.8417, 0.5894, 0.2188], ["H", 0.8771, 0.2326, 0.2257], ["H", 0.631, 0.4121, 0.232], ["H", 0.005, 0.8722, 0.2435], ["H", 0.7638, 0.866, 0.8218], ["H", 0.2481, 0.5975, 0.8873], ["H", 0.4602, 0.608, 0.9233], ["H", 0.9948, 0.3841, 0.8046]]}, "structure_after_r2scan": {"lattice_angstrom": [[10.97, 0.0, 0.0], [-5.485, 9.5, 0.0], [0.0, 0.0, 24.756]], "sites_fractional": [["W", 0.1592, 0.6373, 0.0657], ["S", 0.8263, 0.3041, 0.0008], ["S", 0.8256, 0.3057, 0.1267], ["W", 0.325, 0.9694, 0.0654], ["S", 0.9941, 0.6392, 0.0016], ["S", 0.9909, 0.6365, 0.1284], ["W", 0.1594, 0.1378, 0.0657], ["S", 0.8258, 0.8046, 0.0023], ["S", 0.8266, 0.8046, 0.1294], ["W", 0.3253, 0.47, 0.0667], ["S", 0.9923, 0.1368, 0.0022], ["S", 0.9927, 0.1385, 0.1291], ["W", 0.4921, 0.8049, 0.0668], ["S", 0.1609, 0.4715, 0.0023], ["S", 0.1578, 0.4701, 0.1294], ["W", 0.492, 0.3036, 0.0651], ["S", 0.1591, 0.9711, 0.0021], ["S", 0.1594, 0.9712, 0.1288], ["W", 0.6604, 0.6379, 0.066], ["S", 0.3253, 0.3049, 0.0023], ["S", 0.3265, 0.3031, 0.1295], ["W", 0.8258, 0.9709, 0.066], ["S", 0.4928, 0.638, 0.0049], ["S", 0.4933, 0.6374, 0.1301], ["W", 0.6594, 0.1372, 0.0644], ["S", 0.3262, 0.8033, 0.0024], ["S", 0.3244, 0.8037, 0.1297], ["W", 0.8255, 0.4714, 0.0639], ["S", 0.4914, 0.1364, 0.0017], ["S", 0.4929, 0.1357, 0.1282], ["W", 0.9925, 0.8047, 0.0655], ["S", 0.6577, 0.4713, 0.0012], ["S", 0.659, 0.4695, 0.1272], ["W", 0.9929, 0.3046, 0.0649], ["S", 0.6585, 0.9689, 0.0024], ["S", 0.6598, 0.9729, 0.1296], ["O", 0.7561, 0.7062, 0.6771], ["O", 0.4012, 0.2908, 0.4957], ["O", 0.4244, 0.0536, 0.4083], ["O", 0.6151, 0.6097, 0.3272], ["O", 0.4137, 0.9965, 0.2776], ["Al", 0.4206, 0.3469, 0.429], ["Zr", 0.9657, 0.936, 0.4368], ["O", 0.3042, 0.0048, 0.5627], ["O", 0.5576, 0.7303, 0.5043], ["O", 0.8357, 0.4728, 0.4035], ["O", 0.0032, 0.4452, 0.6697], ["O", 0.5644, 0.3442, 0.4032], ["O", 0.2255, 0.1394, 0.3031], ["Al", 0.4269, 0.8281, 0.7228], ["O", 0.8239, 0.7335, 0.4437], ["Zr", 0.7062, 0.5678, 0.3964], ["O", 0.7414, 0.2135, 0.7076], ["Al", 0.7777, 0.6991, 0.2872], ["Zr", 0.1142, 0.3346, 0.4567], ["Al", 0.5583, 0.156, 0.697], ["O", 0.9985, 0.4142, 0.4923], ["O", 0.9645, 0.1856, 0.2947], ["O", 0.4798, 0.7413, 0.2694], ["O", 0.5587, 0.3101, 0.2302], ["O", 0.4209, 0.596, 0.8855], ["Zr", 0.9397, 0.4372, 0.5814], ["O", 0.5934, 0.891, 0.6816], ["O", 0.9567, 0.7836, 0.5864], ["Zr", 0.5984, 0.1687, 0.2555], ["O", 0.7434, 0.8792, 0.5988], ["O", 0.0806, 0.0702, 0.5941], ["Al", 0.9386, 0.5214, 0.4633], ["O", 0.1357, 0.4514, 0.5843], ["Al", 0.8141, 0.6156, 0.5691], ["O", 0.717, 0.7716, 0.8145], ["O", 0.3053, 0.4758, 0.7734], ["Al", 0.1562, 0.8309, 0.596], ["O", 0.9224, 0.0799, 0.6663], ["Al", 0.5908, 0.1993, 0.3933], ["O", 0.9789, 0.8692, 0.7344], ["O", 0.7871, 0.4819, 0.6189], ["Al", 0.9866, 0.6127, 0.3618], ["O", 0.3129, 0.4316, 0.2846], ["O", 0.8158, 0.2742, 0.2461], ["O", 0.3261, 0.8146, 0.6045], ["O", 0.0376, 0.3214, 0.3847], ["O", 0.2784, 0.1655, 0.7432], ["O", 0.5732, 0.5347, 0.7677], ["O", 0.2743, 0.3184, 0.5717], ["Zr", 0.1196, 0.6917, 0.8142], ["O", 0.6725, 0.0201, 0.3027], ["O", 0.0703, 0.6677, 0.4266], ["Zr", 0.8105, 0.6836, 0.7637], ["O", 0.1732, 0.6107, 0.8732], ["Zr", 0.1721, 0.2773, 0.3247], ["O", 0.7385, 0.1766, 0.4085], ["Zr", 0.4388, 0.6914, 0.4386], ["O", 0.6451, 0.5913, 0.5674], ["Al", 0.6716, 0.4763, 0.672], ["O", 0.2005, 0.8945, 0.8119], ["O", 0.565, 0.1123, 0.6297], ["O", 0.322, 0.7711, 0.4783], ["Zr", 0.0885, 0.2551, 0.618], ["Zr", 0.4873, 0.6385, 0.8107], ["Zr", 0.1945, 0.517, 0.7146], ["O", 0.0725, 0.8451, 0.2516], ["O", 0.6586, 0.2565, 0.3266], ["O", 0.418, 0.6152, 0.5874], ["Zr", 0.3923, 0.3702, 0.7253], ["Al", 0.6823, 0.8902, 0.532], ["Zr", 0.2678, 0.6462, 0.5519], ["O", 0.2129, 0.3515, 0.6819], ["O", 0.5141, 0.4922, 0.6611], ["O", 0.5183, 0.5337, 0.4408], ["Al", 0.8686, 0.3919, 0.7189], ["O", 0.8723, 0.6718, 0.3396], ["Zr", 0.5709, 0.7003, 0.6446], ["Zr", 0.4643, 0.8585, 0.3229], ["O", 0.8858, 0.2313, 0.591], ["Zr", 0.9452, 0.9017, 0.6514], ["Zr", 0.8738, 0.3009, 0.3332], ["O", 0.3807, 0.6391, 0.3624], ["O", 0.5659, 0.8815, 0.401], ["O", 0.7973, 0.9765, 0.4783], ["O", 0.0902, 0.6548, 0.5687], ["O", 0.0778, 0.1466, 0.4807], ["O", 0.6001, 0.9814, 0.5572], ["O", 0.2918, 0.5122, 0.4876], ["O", 0.7531, 0.5845, 0.2345], ["Zr", 0.4582, 0.4951, 0.5332], ["O", 0.8349, 0.8722, 0.2726], ["O", 0.9966, 0.4969, 0.3175], ["Zr", 0.2233, 0.1269, 0.5333], ["O", 0.4194, 0.9922, 0.7222], ["Al", 0.4523, 0.9864, 0.5835], ["O", 0.4691, 0.7948, 0.7875], ["O", 0.5417, 0.3046, 0.7001], ["Zr", 0.2135, 0.9657, 0.7379], ["O", 0.004, 0.4435, 0.7729], ["O", 0.2146, 0.7125, 0.7387], ["Al", 0.4484, 0.5916, 0.3058], ["Zr", 0.2415, 0.8797, 0.4309], ["Al", 0.7368, 0.0169, 0.4184], ["O", 0.3876, 0.6588, 0.6892], ["O", 0.1316, 0.942, 0.4819], ["O", 0.8614, 0.998, 0.3772], ["O", 0.1037, 0.9301, 0.3806], ["O", 0.9227, 0.6502, 0.8162], ["O", 0.8002, 0.5069, 0.7245], ["Zr", 0.2123, 0.9559, 0.3065], ["Al", 0.8288, 0.0055, 0.3054], ["O", 0.8445, 0.5194, 0.5196], ["O", 0.1449, 0.9043, 0.6582], ["Zr", 0.7334, 0.0599, 0.6359], ["O", 0.263, 0.3121, 0.4008], ["O", 0.2545, 0.8147, 0.3509], ["H", 0.8366, 0.5852, 0.222], ["H", 0.8794, 0.2484, 0.2297], ["H", 0.6208, 0.4137, 0.2329], ["H", 0.0048, 0.8758, 0.2433], ["H", 0.7624, 0.869, 0.8249], ["H", 0.2548, 0.6063, 0.886], ["H", 0.4535, 0.592, 0.9213], ["H", 0.9951, 0.3894, 0.8049]]}, "definitions": "The barrier for holes is the channel's valence edge less the insulator's, and that for electrons is the insulator's conduction edge less the channel's. By our own rule, the glass's valence edge passes over one filled level for every 20 anions, which in oxides usually puts it 0.2 to 0.7 eV under the highest, and with nitrogen can put it further. Its conduction edge passes over up to as many empty levels that are spread over fewer than ten atoms.", "run_times": ["r²SCAN and HSE06 on the channel in our DFT code, 2 runs (3 to 12 atoms): 22 to 28 s each on 16 vCPUs (AMD EPYC, Intel Xeon).", "melt, quench and vibrations of the glass with PET-MAD, 6 runs (112 atoms): 2,454 to 3,212 s each on 4 vCPUs (AMD EPYC).", "r²SCAN relaxation of the glass in our DFT code, 6 runs (112 atoms): 98 to 473 s each on 16 vCPUs (AMD EPYC, Intel Xeon).", "levels of the glass in our DFT code, once with HSE06 and twice with dielectric-dependent PBE0, 6 runs (112 atoms): 279 to 484 s each on 16 vCPUs (AMD EPYC, Intel Xeon).", "melt and quench of the film with PET-MAD, 16 runs (124 atoms): 737 to 2,290 s each on 4 vCPUs (AMD EPYC, Intel Xeon).", "relaxation of the sheet on the film with PET-MAD and D3, 16 runs (160 atoms): 264 to 735 s each on 4 vCPUs (AMD EPYC, Intel Xeon).", "r²SCAN+rVV10 relaxation of the stack in our DFT code, 16 runs (160 atoms): 63 to 152 s each on 16 vCPUs (AMD EPYC, Intel Xeon)."]}